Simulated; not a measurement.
{"formula": "TlCu2Se2", "space_group": "I4/mmm", "property": "Bader charges", "method": {"name": "r²SCAN, with Bader's analysis of the density", "program": "our DFT code", "known_error": "In our tests on over 100 crystals, our DFT code's and VASP's mean charges of an element differed by 0.01 e in the median, and by about 0.3 e at most, in perchlorates, where our DFT code's match a calculation with all the electrons."}, "notes": ["A Bader charge is not an oxidation state: in a salt it's usually smaller, and in an alloy it also counts how the atoms share the space.", "Our own script averages the atoms' charges, and gives any maximum of the density on a bond between two like atoms of a non-metal or metalloid to those atoms.", "Electrons between the atoms, as in an electride, count as an atom's unless the density has a maximum there.", "The values leave out spin–orbit coupling."], "values": {"mean_charges_e": {"Tl": 0.59, "Cu": 0.42, "Se": -0.72}, "mean_basin_volumes_Å3": {"Tl": 28.5, "Cu": 12.9, "Se": 26.1}}, "structure": {"cell": {"a": 3.853, "c": 14.333}, "sites": [["Tl", "2a", 0, 0, 0], ["Cu", "4d", 0, 0.5, 0.25], ["Se", "4e", 0, 0, 0.3556]], "relaxed_in": "r²SCAN", "starting_structure": "a calculated one from the Materials Project"}, "ground_state": {"method": "r²SCAN", "program": "our DFT code", "energy_above_hull_meV_per_atom": 0, "magnetic_order": "none"}, "run_times": {"this_property": ["Our DFT code, r²SCAN single point with Bader charges (5 atoms, 800 k-points): 13 s on 4 vCPUs (AMD EPYC)."]}}